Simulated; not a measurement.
{"formula": "Mg2In6Bi", "space_group": "C2/m", "property": "orbital make-up of the electronic states", "method": {"name": "r²SCAN, with Löwdin's projections of the states", "program": "our DFT code", "known_error": "In our tests on 61 crystals, our DFT code and VASP agreed within 0.05 eV on a centre and 1 point on a share nine times in ten, but another choice of orbitals often changes a share by 10 to 60% of itself, and typically moves a centre by 0.1 eV, or by 0.3 for an early metal's d and 0.7 for a metal's p."}, "notes": ["Our DFT code projects the states on free atoms' orbitals, made orthogonal by Löwdin's method, and our own script averages over energy, so counts and shares are approximate.", "A shell's centre is the mean energy of the middle 80% of its filled states, over all its element's atoms, and its marks are the means around their 10% and 90% points. Its count includes its share of the bonds, so a formally empty shell has one too.", "Energies are from the Fermi level, and states are counted down to −17 eV. A shell may have gaps between its marks, so its centre is a mean and needn't be a level. Weight in a distant band can pull a mark far out, and the centre too.", "Densities of states are of both spins, and are converged to about 5%, except beside narrow peaks and in dips. Those at the Fermi level are averaged over about 0.1 eV, so beside a steep edge they take in its tail.", "The rest of the states lies in shells that aren't named, such as most elements' outer s, or in no orbital, as between the atoms. Most metals' empty p shells aren't projected on, so their neighbours' counts and shares take in part of that weight.", "These states are calculated without spin–orbit coupling, which would split Bi 6p and In 5p."], "structure": {"cell": {"a": 13.754, "b": 3.365, "c": 10.327, "beta": 105.38}, "sites": [["Mg", "4i", 0.3392, 0, 0.7711], ["In", "4i", 0.004, 0, 0.3418], ["In", "4i", 0.3237, 0, 0.1179], ["In", "4i", 0.3279, 0, 0.4345], ["Bi", "2a", 0, 0, 0]], "relaxed_in": "r²SCAN", "starting_structure": "a calculated one from the Alexandria database"}, "values": {"filled_shells": {"In 5s": {"electrons_per_atom": 1.4, "centre_eV": -4.71, "lower_mark_eV": -8.3, "upper_mark_eV": -1.0}, "In 5p": {"electrons_per_atom": 2.0, "centre_eV": -3.46, "lower_mark_eV": null, "upper_mark_eV": -0.6}, "Bi 6s": {"electrons_per_atom": 1.9, "centre_eV": -10.82, "lower_mark_eV": -12.3, "upper_mark_eV": -4.5}, "Bi 6p": {"electrons_per_atom": 3.4, "centre_eV": -2.94, "lower_mark_eV": -6.1, "upper_mark_eV": -0.7}}, "states_at_the_fermi_level_per_eV_per_atom": 0.43, "mean_states_per_eV_per_atom_in_ranges_from_the_fermi_level": {"−1.5 to 0 eV": 0.42, "−0.3 to 0 eV": 0.39, "0 to 0.3 eV": 0.42, "0 to 1.5 eV": 0.45}, "shares_at_the_fermi_level_percent": {"In 5p": 52, "In 5s": 21, "Bi 6p": 13, "Bi 6s": 1, "the rest": 13}, "states_at_the_fermi_level_per_eV_per_atom_of_its_element": {"In 5s": 0.14, "In 5p": 0.34, "Bi 6s": 0.037, "Bi 6p": 0.5}}, "ground_state": {"method": "r²SCAN", "program": "our DFT code", "energy_above_hull_meV_per_atom": 93, "magnetic_order": "none"}, "notes_on_the_results": {"notes": ["Part of In 5p lies far down, among the s bands, which pull its lower mark down to −7.8 eV, so that isn't given as a value.", "Within 1.5 eV of the Fermi level the density of states, per eV and atom and averaged over about 0.1 eV, is highest (0.49) at +0.70 eV. Within 1.5 eV of the Fermi level it is lowest (0.38) at −0.20 eV."]}, "run_times": {"this_property": ["Our DFT code, r²SCAN single point with density of states (9 atoms, 484 k-points, 2,800-point k-mesh for the density of states): 69 s on 16 vCPUs (AMD EPYC)."]}}